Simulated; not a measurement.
{"formula": "Fe2TcBr8", "space_group": "C2/m", "property": "refractive index and optical absorption", "method": {"name": "r²SCAN+U+rVV10 by independent particles, moved to HSE06's gap, without excitons, local fields, phonons or spin–orbit coupling", "program": "dft", "known_error": "We have no test on magnets, and in our tests on 54 other crystals with direct gaps over 1.2 eV, it missed the refractive index measured below the gap by 3% on average."}, "notes": ["In a magnet one shift for all transitions is crude, and those within an ion's own shell, which colour many such crystals, are missing. Local fields would lower the index and the absorption most for light polarised perpendicular to its chains.", "The onsets share the error of HSE06's gap. In our tests on 44 magnetic insulators of 3d metals, HSE06 missed the measured gap, mostly an edge of absorption, by 0.7 eV on average, and was usually too wide.", "The remaining notes are on the crystal's structure and ground state.", "r²SCAN+U+rVV10 can choose the wrong magnetic order, or give one to a crystal that really has none."], "caution": "The crystal's structure or ground state is in some doubt; see the notes after the results.", "values": {"refractive_index_at_long_wavelengths": 2.27, "electronic_permittivity": 5.14, "refractive_index_at_589_nm": 2.55, "refractive_index_at_589_nm_by_polarisation": {"at 45° from c": 2.11, "along b": 2.44, "at 44° from a": 3.02}, "birefringence_at_long_wavelengths": 0.248, "birefringence_at_589_nm": 0.907, "abbe_number": null, "onset_of_direct_absorption_at_1_per_μm_eV": 1.73, "onset_above_band_gap_eV": 0.04, "onset_of_direct_absorption_at_10_per_μm_eV": 1.78, "direct_absorption_at_589_nm_per_μm": 2.1, "efficiency_of_an_ideal_solar_cell_0.5_μm_thick_by_direct_absorption_percent": 26.4}, "structure": {"cell": {"a": 13.624, "b": 7.518, "c": 6.32, "beta": 89.4}, "sites": [["Fe", "4i", 0.1663, 0, 0.5832], ["Tc", "2a", 0, 0, 0], ["Br", "4i", 0.1628, 0, 0.1904], ["Br", "4i", 0.3312, 0, 0.6802], ["Br", "8j", 0.0665, 0.2405, 0.7587]], "relaxed_in": "r²SCAN+U+rVV10 (U = 2.5 eV on Fe)", "starting_structure": "a calculated one from the Alexandria database"}, "ground_state": {"method": "r²SCAN+U+rVV10", "program": "dft", "energy_above_hull_meV_per_atom": 92, "magnetic_order": "antiferromagnetic"}, "notes_on_the_results": {"notes": ["Every transition is moved up by 0.48 eV, which makes the least direct gap 1.73 eV, as in HSE06. The band gap in HSE06 is 1.68 eV, and without phonons nothing is absorbed between the two.", "The transition across r²SCAN+U+rVV10's least direct gap is weak: its Kane energy 2|p|²/m is 0.20 eV, as a mean over polarisations. The first transition at that point whose mean Kane energy is 1 eV or more lies 2.67 eV higher. But absorption is strong just above that gap, so the transition across the least direct gap doesn't describe the edge.", "Some polarisation reaches 1 per μm at 1.73 eV, and at 2.09 eV all of them do, a spread of 0.37 eV. The first polarisation lies at 35° from c and the last nearly perpendicular to the bc plane, 47° apart. In between, the strongest absorption falls back to 1.5 per μm, at 2.04 eV.", "Up to 9 eV, the mean ε₂, smoothed by 0.1 eV, has 6 peaks, of which the lowest in energy and the most prominent are 2.3 at 1.8 eV, 5.0 at 3.2 eV, 4.1 at 4.0 eV and 2.9 at 5.7 eV.", "Light of 589 nm lies above the direct gap, so the index there is the real part of a complex one, which we haven't tested and which can change fast with the wavelength. The mean index doesn't rise from 656 nm to 486, where it is 2.37 and 2.26, so it has no Abbe number.", "Sunlight (AM1.5G) offers 22.9 mA/cm² above the band gap of 1.68 eV, of which a film 500 nm thick on a mirror, with no reflection at its front, absorbs 20.7. With only the radiative loss of a perfect absorber with that gap, a film's efficiency would be 26.4%.", "The remaining notes are on the crystal's structure and ground state.", "The crystal's relaxation moved far from the starting structure.", "The crystal has moments on Tc, which has no U, and in our tests on such compounds the gap in r²SCAN+U+rVV10 was typically a third of HSE06's."]}, "run_times": {"this_property": ["HSE06 single point with band energies, 2 runs (22 atoms, 16 k-points, bands at 4 k-points, spin-polarised): 66 s to 2.1 min each on 32 vCPUs (Intel Xeon).", "PBEsol+U single point, 2 runs (22 atoms, 9 k-points, spin-polarised): 25 to 31 s each on 4 vCPUs (Intel Xeon).", "PBEsol+U search for the lowest filling of the orbitals (22 atoms, 9 k-points, spin-polarised, light settings): 2.2 min on 4 vCPUs (Intel Xeon).", "r²SCAN+U+rVV10 single point with independent-particle optics (22 atoms, 72 k-points, 247 bands, k·p interpolation between the k-points, spin-polarised): 4.9 min on 16 vCPUs (Intel Xeon).", "r²SCAN+U+rVV10 single point with independent-particle optics (22 atoms, 72 k-points, 1 k-point for the optics, 65 empty bands, spin-polarised): 2.0 min on 16 vCPUs (Intel Xeon).", "Together these used 3.8 vCPU-hours."]}}